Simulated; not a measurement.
{"formula": "PtAg2Au6", "space_group": "C2/m", "property": "Bader charges", "method": {"name": "r²SCAN, with Bader's analysis of the density", "program": "our DFT code", "known_error": "In our tests on over 100 crystals, our DFT code's and VASP's mean charges of an element differed by 0.01 e in the median, and by about 0.3 e at most, in perchlorates, where our DFT code's match a calculation with all the electrons."}, "notes": ["Sites are numbered by element in the order of the structure's list, and are given only where an element's atoms differ by 0.05 e or more.", "A Bader charge is not an oxidation state: in a salt it's usually smaller, and in an alloy it also counts how the atoms share the space.", "Our own script averages the atoms' charges, and gives any maximum of the density on a bond between two like atoms of a non-metal or metalloid to those atoms.", "Electrons between the atoms, as in an electride, count as an atom's unless the density has a maximum there.", "The values leave out spin–orbit coupling."], "structure": {"cell": {"a": 9.062, "b": 4.109, "c": 8.691, "beta": 107.44}, "sites": [["Pt", "2a", 0, 0, 0], ["Ag", "4i", 0.3321, 0, 0.4439], ["Au", "4i", 0.0016, 0, 0.6666], ["Au", "4i", 0.3314, 0, 0.1106], ["Au", "4i", 0.3378, 0, 0.7801]], "relaxed_in": "r²SCAN", "starting_structure": "a calculated one from the Alexandria database"}, "values": {"mean_charges_e": {"Pt": -0.12, "Ag": 0.25, "Au": -0.06}, "charges_of_unlike_sites_e": {"Au1": -0.12, "Au2": -0.01, "Au3": -0.06}, "mean_basin_volumes_Å3": {"Pt": 17.4, "Ag": 15.4, "Au": 17.7}}, "ground_state": {"method": "r²SCAN", "program": "our DFT code", "energy_above_hull_meV_per_atom": 22, "magnetic_order": "none"}, "run_times": {"this_property": ["Our DFT code, r²SCAN single point with Bader charges (9 atoms, 576 k-points): 15 s on 16 vCPUs (AMD EPYC)."]}}